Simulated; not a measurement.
{"material": "amorphous Sr₃₇Al₃₃Si₃₀ oxide", "nominal_atomic_percent": {"Al": 13.39, "O": 59.43, "Si": 12.17, "Sr": 15.01}, "how_its_cells_were_made": "The learned potential PET-MAD-S 1.6 cooled 6 melts of about 100 atoms (starting temperature 3800 to 4300 K) at 84 to 94 K/ps, with its pressure corrected to DFT's, to 45% of their starting temperature, and then to 300 K in a few ps. VASP, in r²SCAN+rVV10 without spin, then relaxed each glass's atoms and volume at 0 K. Springs kept the hot anions from pairing. So fast a quench leaves more disorder than a real glass has, and the composition may really crystallise or unmix.", "cell": "Number 5 of 6. One cell's values scatter about the glass's.", "atoms_in_the_cell": {"Al": 14, "O": 62, "Si": 13, "Sr": 15}, "structure": {"method": "A learned potential's quench, last relaxed in r²SCAN+rVV10 by our DFT code.", "cubic_cell_side_angstrom": 11.493, "positions_angstrom": {"Al": [[10.84, 9.28, 2.14], [6.86, 8.34, 3.67], [1.59, 1.87, 0.24], [7.14, 11.37, 9.65], [1.6, 4.91, 0.11], [1.06, 6.13, 7.38], [8.51, 0.98, 0.06], [9.77, 9.99, 9.0], [1.85, 0.09, 5.61], [7.42, 6.23, 6.22], [6.83, 2.14, 1.99], [3.3, 5.78, 2.56], [1.66, 2.25, 3.3], [10.65, 9.95, 5.1]], "O": [[9.61, 11.27, 4.59], [7.32, 10.08, 3.99], [0.07, 5.61, 8.68], [8.37, 1.23, 9.76], [6.2, 6.24, 7.46], [9.63, 8.93, 6.07], [0.68, 6.28, 4.19], [10.53, 7.68, 1.55], [3.36, 1.57, 0.45], [7.99, 0.89, 2.77], [9.97, 2.85, 8.26], [9.27, 10.07, 2.24], [1.42, 3.35, 10.84], [7.53, 3.66, 9.15], [0.05, 5.72, 0.18], [5.4, 0.99, 2.01], [5.12, 8.67, 3.48], [10.47, 10.04, 10.59], [0.42, 10.23, 1.17], [1.1, 1.1, 4.49], [11.34, 9.06, 3.8], [7.82, 1.66, 7.33], [3.42, 2.23, 3.08], [10.14, 0.74, 0.53], [8.08, 10.22, 8.78], [10.68, 11.17, 8.06], [0.18, 7.42, 6.57], [5.07, 8.71, 0.85], [3.21, 10.58, 5.4], [5.86, 0.06, 6.46], [7.67, 7.49, 2.43], [4.75, 6.61, 9.58], [9.11, 6.49, 6.8], [5.47, 8.72, 8.05], [8.97, 6.31, 11.45], [0.94, 0.52, 10.78], [3.49, 4.41, 8.75], [7.23, 7.58, 5.18], [5.33, 3.26, 1.15], [7.27, 7.39, 9.61], [0.9, 3.65, 4.02], [5.48, 0.31, 9.51], [2.58, 6.78, 8.01], [1.6, 0.7, 7.33], [10.13, 8.29, 8.56], [7.95, 2.48, 0.7], [0.56, 10.36, 6.09], [7.36, 11.1, 11.41], [3.09, 5.31, 4.28], [2.41, 6.1, 10.57], [2.96, 7.6, 2.42], [9.76, 5.17, 2.16], [7.1, 4.72, 5.44], [7.15, 3.52, 3.06], [5.21, 2.52, 7.37], [1.53, 4.8, 6.31], [9.13, 3.12, 4.73], [6.56, 2.16, 5.12], [0.86, 1.98, 1.8], [1.56, 9.79, 8.61], [4.98, 6.28, 2.17], [2.48, 4.69, 1.56]], "Si": [[11.26, 11.16, 0.02], [5.95, 7.32, 8.71], [8.53, 10.99, 3.34], [4.56, 7.89, 2.13], [1.49, 5.0, 4.65], [3.32, 5.95, 9.23], [0.73, 10.83, 7.75], [10.16, 7.73, 7.04], [4.25, 2.18, 1.68], [10.21, 6.17, 0.97], [7.56, 3.39, 4.62], [8.46, 2.46, 8.65], [6.3, 1.6, 6.65]], "Sr": [[4.46, 4.62, 6.43], [7.92, 8.58, 0.25], [9.07, 5.58, 9.21], [4.79, 10.93, 0.17], [4.0, 10.58, 7.87], [9.83, 6.76, 3.95], [5.11, 11.31, 4.14], [10.06, 2.78, 2.36], [2.05, 8.28, 4.62], [5.23, 2.95, 9.8], [7.27, 9.6, 6.62], [10.35, 1.69, 6.07], [0.92, 3.27, 8.58], [0.67, 7.81, 10.1], [7.09, 5.3, 1.39]]}}, "density": {"method": "The volume that VASP's r²SCAN+rVV10 gave after the learned potential's quench.", "known_error": "It was 4% from the measured density (root mean square) in 45 oxide glasses and dense films.", "g_per_cm3": 3.33}, "thermal_conductivity": {"method": "Calculated by the harmonic theory of Allen and Feldman, in r²SCAN+rVV10 without spin, by our plane-wave PAW DFT code. That relaxed the cell's atoms again at its volume, to 0.003 eV/Å, and found its force constants by perturbation theory, at 500 eV and Γ. They were interpolated to 4×4×4 wavevectors, with the long-ranged forces of the Born charges. A mode's diffusivity sums its couplings to the others by the heat flux, and we gave that sum's delta function a Gaussian's standard deviation of 1.2 meV, which is four spacings of the lower half of the modes. The modes have Bose–Einstein statistics, and the structure is frozen at every temperature. Anharmonicity, the long free paths of sound waves, any electrons' heat and a film's interfaces are left out.", "known_error": "It usually reads low, and it failed its check on films. For about 55 bulk oxide glasses at room temperature, it gave a median 0.8 of the measured value, and 0.65 to 1.1 for eight in ten. About a quarter of those were measured as diffusivities, which we multiplied by our own heat capacities. For 19 oxide and nitride films the median was 0.8 too, but that range was 0.5 to 1.6, and it predicted the changes between one laboratory's films no better than assuming none. In–Zn and In–Ga–Zn oxides read 0.45 to 0.75, and no oxide of Hf or Zr could be checked. Other temperatures are nearly unchecked, and the cold values can be much lower still, as Si₃N₄'s was at 100 K.", "at_300_k_w_per_m_k": 0.695, "along_x_y_and_z_at_300_k_w_per_m_k": [0.69, 0.658, 0.738], "by_temperature_w_per_m_k": {"100 K": 0.388, "150 K": 0.514, "200 K": 0.596, "250 K": 0.653, "300 K": 0.695, "400 K": 0.751, "500 K": 0.784, "600 K": 0.805}}, "dielectric_response": {"method": "Perturbation theory in r²SCAN+rVV10 by our DFT code, on a shifted 2×2×2 mesh, with the ions' part from the harmonic modes at Γ. One soft mode can dominate that part in a cell.", "known_error": "These weren't themselves checked against measurements. In 356 oxide cells both constants were a median 2% above those of a method in VASP, whose static constant erred by about 25% against measured oxides. That one was 1.6 to 1.8 times too high for five of nine films with much La or Zr, and only 0.4 to 0.6 of the four highest measured constants, those of Nb₂O₅, SrTa₂O₆, LaLuO₃ and a bismuth borate.", "electronic_dielectric_constant": 2.62, "static_dielectric_constant": 8.25, "mean_born_charges_e": {"Al": 2.53, "O": -1.78, "Si": 2.95, "Sr": 2.42}}, "run_times": ["r²SCAN+rVV10 relaxation, perturbation theory with a field and Allen–Feldman sums in our DFT code (104 atoms): 560 s on 16 vCPUs (AMD EPYC)."]}